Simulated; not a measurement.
{"formula": "ZrO2", "space_group": "P2_1/c", "property": "point defect", "of": {"defect": "Se on O's site", "site": ["O", "4e", 0.4313, 0.1674, 0.6551]}, "method": {"name": "DD-RSH-CAM supercell at one k-point, with the atoms relaxed from where r²SCAN left them after a search in PBEsol, and corrected for its size, with r²SCAN's changes of energy in a larger supercell of 144 atoms", "program": "VASP 6.6.1, with our DFT code for the band gap and the permittivities, and pydefect 0.10.1 for the correction", "known_error": "This sort of defect wasn't checked systematically, but donors' levels deeper than 0.1 eV were 0.4 eV from measured ones on average, and anion vacancies' 0.2 eV; those tests had no larger supercell and no relaxation in the hybrid. This method failed a later check on impurities of many sorts, though it would have passed without the cases in Ge. It missed 6 of 24 measured levels, and we allowed at most a fifth. With each missed one put at a band edge, it was off by 19% of the gap on average, and a guess of mid-gap by 28%. That leaves out 82 more, which it hadn't settled or hadn't been run for. Of the 17 in hosts other than Ge it missed 3, and was off by 14%, against that guess's 25%."}, "notes": ["No charge more positive than +4 was calculated, though it may reach one, so a level may be missing. An electron that might trap itself beside it wasn't sought. Only the nearest neighbours are listed, so longer bonds may be left out. An element's sites are numbered in the order in which the structure lists them.", "The remaining notes are on the crystal's structure and ground state.", "The gap in r²SCAN is typically 20 to 30% too narrow, by our tests."], "structure": {"cell": {"a": 5.154, "b": 5.225, "c": 5.332, "beta": 99.41}, "sites": [["Zr", "4e", 0.2239, 0.0422, 0.2903], ["O", "4e", 0.0503, 0.7427, 0.5222], ["O", "4e", 0.4313, 0.1674, 0.6551]], "relaxed_in": "r²SCAN", "starting_structure": "a measured one from the Crystallography Open Database"}, "values": {"host_band_gap_eV": 6.27, "stable_charges": [4, 2, 0, -2], "further_charges_may_be_stable": true, "transition_levels": [{"charges": "+4/+2", "above_valence_band_eV": 2.42, "below_conduction_band_eV": 3.86}, {"charges": "+2/0", "above_valence_band_eV": 3.02, "below_conduction_band_eV": 3.25}, {"charges": "0/-2", "above_valence_band_eV": 5.9, "below_conduction_band_eV": 0.37}]}, "ground_state": {"method": "r²SCAN", "program": "our DFT code", "energy_above_hull_meV_per_atom": 0, "magnetic_order": "none"}, "notes_on_the_results": {"notes": ["Charges from +4 to −2 were calculated, in a supercell of 72 atoms whose images lie 9.6 Å apart. There, at one mean-value k-point, away from Γ, VASP relaxed 95 defect structures with PBEsol, and then, with r²SCAN, the best at each charge that the defect held. A relaxation stops, often at its first step in the second functional, once it is predicted to gain under 4 meV more in the first or 8 meV in the second, and that gain is counted. One that runs out of steps may have up to 50 meV left. The size correction (after Kumagai and Oba) uses a static permittivity of 17 to 23 by axis. Each of two sites of O had its own search through the charges. The numbers here are for the site O2, on which the defect costs least in r²SCAN, to within 0.1 eV, in mid-gap.", "VASP then relaxed the perfect cell and seven of the defect's structures in DD-RSH-CAM, on the same lattice. The perfect cell's atoms moved by up to 0.05 Å, which gained 0.12 eV, and the defect's structures were given the same moves beforehand. The valence-band top is the perfect cell's highest level, moved by r²SCAN's step from its k-point to the true top. The gap of 6.27 eV is DD-RSH-CAM's by our DFT code on r²SCAN's structure, plus the 0.11 eV by which relaxing widened it at the cell's k-point. DD-RSH-CAM's share of exact exchange falls from 100% at short range to 21% at long range, which is the inverse of the crystal's electronic permittivity, and is half way between at 0.3 Å. Where a band edge is made of d levels whose shell isn't full, DD-RSH-CAM's gap can be far too wide: by 1 to 3 eV in the monoxides from MnO to NiO (Liu et al., 2020, J. Phys.: Condens. Matter 32, 015502). In our tests it is 0.7 eV too wide in TiO₂, whose shell is empty, and in LiCoO₂, whose cobalt has no moment, it is 6.5 eV where HSE06 gives 4.2.", "With r²SCAN, VASP also relaxed the states that are stable or nearly so in a larger supercell, of 144 atoms whose images lie 12.5 Å apart, and corrected them likewise. That changed their energies by +0.12 eV at +4, +0.03 eV at +3, +0.04 eV at +2, +0.03 eV at +1, −0.01 eV at 0, +0.12 eV at −1 and +0.09 eV at −2. DD-RSH-CAM wasn't run in that cell, and its energies at those charges are given the same changes.", "As the Fermi level rises through the gap, the defect's charge goes from +4 to +2, then 0, then −2. (+4/+2) lies 2.42 eV above the valence-band top and 3.86 eV below the conduction-band bottom. It takes more than one electron at once (negative U), and there the charge +3 lies 0.43 eV higher. (+2/0) lies 3.02 eV above the valence-band top and 3.25 eV below the conduction-band bottom. It takes more than one electron at once (negative U), and there the charge +1 lies 0.39 eV higher. (0/−2) lies 5.90 eV above the valence-band top and 0.37 eV below the conduction-band bottom. It takes more than one electron at once, but there the charge −1 lies 0.08 eV higher, so near that a negative U isn't shown.", "Counting from the valence-band top, the study from r²SCAN's energies, in HSE06's gap of 5.2 eV, has (+4/+2) at 1.64 eV; (+2/0) at 2.27 eV; (0/−2) at 5.16 eV. That puts (+4/+2) 3.57 eV, (+2/0) 2.94 eV and (0/−2) 0.04 eV below HSE06's conduction-band bottom.", "At a charge of 0, it has 4 Zr at 2.47 to 2.93 Å and 7 O at 2.69 to 2.95 Å, where O had 3 Zr at 2.05 to 2.14 Å and 5 O at 2.53 to 3.00 Å, and lies 0.9 Å off the site. At a charge of −2, it has 4 Zr at 2.47 to 2.72 Å and 5 O at 2.61 to 2.93 Å, where O had 3 Zr at 2.05 to 2.14 Å and 3 O at 2.78 to 2.97 Å, and lies 1.2 Å off the site. At a charge of +2, it has 1 O at 1.83 Å, where O had 3 Zr at 2.05 to 2.14 Å (of which 3 Zr are now 2.52 to 3.01 Å away), and lies 1.4 Å off the site. At a charge of +4, it has 3 O at 1.75 to 1.99 Å, where O had 3 Zr at 2.05 to 2.14 Å (of which 3 Zr are now 2.59 to 3.34 Å away), and lies 1.8 Å off the site.", "The defect's own relaxation in DD-RSH-CAM gained 0.14 eV at +4, 0.13 eV at +3, 0.16 eV at +2, 0.07 eV at +1, 0.05 eV at 0, 0.08 eV at −1 and 0.08 eV at −2.", "The following capture's numbers are only for information, and aren't settled, since one of its two states isn't counted as stable. At a charge of +1 the defect can capture a hole from the valence-band top, which frees 3.41 eV. The atoms then rearrange, by 21.3 amu^½ Å in mass-weighted distance, and give 2.05 eV to phonons, so the emission peaks at 1.36 eV. Of that relaxation, 0.28 eV is the correction for the cell's size, mostly for the ions' polarisation beyond it. The motion and its forces are only those within the cell. An atom moves by 1.5 Å or more, so that distance is too long if a like site lies nearer. By the forces that set off that motion, the phonons' mean energy is 37 meV, and so the Huang–Rhys factor is 55. That makes the band 0.65 eV wide at half its height in the cold, and 0.83 eV at 300 K. The two states' parabolas cross 0.23 eV up, which is the classical barrier to capture without light. Any error in DD-RSH-CAM's gap passes into these energies. This capture is at the level (+2/+1), 3.41 eV above the valence-band top and 2.86 eV below the conduction-band bottom. That isn't among the levels above, since the state at a charge of +1 misses being stable by 0.39 eV where it comes nearest. In that state, with one unpaired electron and 75% of the atoms' spin on one Se and one O, it has 6 O at 2.38 to 2.90 Å and 3 Zr at 2.52 to 2.75 Å, where O had 3 Zr at 2.05 to 2.14 Å and 2 O at 2.53 to 3.00 Å (of which 1 Zr is now 3.00 Å away), and lies 1.1 Å off the site.", "The levels on the other site are only for information, and are from r²SCAN's energies in the first supercell, counted from HSE06's valence-band top. On O1 it costs 0.85 eV more in mid-gap, and has (+4/0) at 2.16 eV.", "The functionals r²SCAN, HSE06 and DD-RSH-CAM agree that this defect can turn positive (a donor level), but not on whether it can also turn negative (an acceptor level): in r²SCAN and DD-RSH-CAM it is stable at a charge of +4, +2, 0 and −2; in HSE06 at +4, +2 and 0. A level counts here however deep it is, and needn't dope the crystal. Further charges may be stable in each. Of the levels that can be compared, (+4/+2) differs most: r²SCAN, HSE06 and DD-RSH-CAM put it 31%, 33% and 39% of the way up their gaps, and differ by 8% of the gap. These results aren't independent: each hybrid starts from r²SCAN's structures and spins and tries no other charge, and r²SCAN takes HSE06's band edges."]}, "run_times": {"this_property": ["Our DFT code, r²SCAN DFPT permittivity and Born charges with their ground state (12 atoms, 72 k-points, further k-points of its own for the field's response): 9 s on 16 vCPUs (Intel Xeon).", "Our DFT code, RPA@r²SCAN dielectric matrix at one q-point with its ground state (12 atoms, 4 k-points, 1,272 empty bands, 150 eV screening cutoff): 15 s on 16 vCPUs (AMD EPYC).", "Our DFT code, DD-RSH-CAM single point (12 atoms, 40 k-points): 30 s on 16 vCPUs (Intel Xeon).", "Our DFT code, DD-RSH-CAM's screened stand-in single point with band energies (12 atoms, 40 k-points, bands at 5 k-points): 45 s on 16 vCPUs (AMD EPYC).", "Our DFT code, r²SCAN single point (12 atoms, 72 k-points): 8 s on 4 vCPUs (AMD EPYC).", "Our DFT code, HSE06 single point with band energies (12 atoms, 40 k-points, bands at 5 k-points): 29 s on 16 vCPUs (AMD EPYC).", "Our DFT code, r²SCAN single point with band energies (12 atoms, 126 k-points, bands at 4 k-points): 7 s on 4 vCPUs (AMD EPYC).", "Our DFT code, r²SCAN DFPT Γ-point phonons, permittivity and Born charges with their ground state (12 atoms, 72 k-points, further k-points of its own for the field's response): 28 s on 16 vCPUs (Intel Xeon).", "pydefect, finite-size charge corrections, 112 runs: 1 to 4 s each on 4 vCPUs (AMD EPYC), summing to 4.0 min.", "Its runs, timed or not, include those on the perfect crystal, and the semilocal search for the defect's structures."]}}